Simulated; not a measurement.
{"formula": "Sc3Ti", "space_group": "P6_3/mmc", "property": "Bader charges", "method": {"name": "r²SCAN, with Bader's analysis of an all-electron density by linearised augmented plane waves (LAPW), on the structure that was relaxed by PAW", "program": "The DFT code, after a first analysis in the DFT code", "known_error": "LAPW is used since a first analysis by PAW showed a very flat density between the atoms. There a small change of the density can create, remove or multiply the electrons outside the atoms, and the DFT code warns that even a small error or strain can change an atom's charge by over 1 e. We give no figure for LAPW's own error, and these values are for one functional, one volume and one k-mesh, and for its default basis. A larger basis can still change or remove a faint maximum."}, "notes": ["A Bader charge is not an oxidation state: in a salt it's usually smaller, and in an alloy it also counts how the atoms share the space.", "Our own script averages the atoms' charges, and gives any maximum of the density on a bond between two like atoms of a non-metal or metalloid to those atoms.", "Electrons between the atoms, as in an electride, count as an atom's unless the density has a maximum there.", "The remaining notes are on the crystal's structure and ground state.", "r²SCAN can give a metal moments that are too large, or that the real one lacks, and can choose the wrong order."], "values": {"mean_charges_e": {"Sc": 0.77, "Ti": -2.24}, "mean_basin_volumes_Å3": {"Sc": 17.6, "Ti": 38.5}, "electrons_outside_the_atoms_per_formula_unit": 0.06}, "structure": {"cell": {"a": 6.456, "c": 5.087}, "sites": [["Sc", "6h", 0.8292, 0.6584, 0.25], ["Ti", "2c", "1/3", "2/3", 0.25]], "relaxed_in": "r²SCAN", "starting_structure": "a calculated one from the Open Quantum Materials Database"}, "ground_state": {"method": "r²SCAN", "program": "dft", "energy_above_hull_meV_per_atom": 80, "magnetic_order": "antiferromagnetic"}, "notes_on_the_results": {"notes": ["The density has maxima away from the nuclei, whose 0.06 electrons per formula unit belong to no atom.", "Those maxima are faint: on the way to a nearby nucleus the density falls by at most 0.22%. The charges of a formula unit's atoms add up to the electrons outside the atoms, and so depend on them too.", "No other run in this record confirms LAPW's figures.", "The LAPW run was spin-polarised, and its cell of 8 atoms ended with an absolute magnetisation of 5.34 μB, for the first analysis's 5.29."]}, "run_times": {"this_property": ["r²SCAN single point with Bader charges (8 atoms, 640 k-points, spin-polarised): 1.9 min on 4 vCPUs (AMD EPYC).", "r²SCAN all-electron LAPW single point with Bader charges (8 atoms, 640 k-points, spin-polarised): 6.8 min on 4 vCPUs (Intel Xeon).", "Together these used 35 vCPU-minutes."]}}